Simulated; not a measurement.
{"formula": "In11Sn", "space_group": "P6/mmm", "property": "plasma frequency and Fermi velocity", "method": {"name": "r²SCAN", "program": "The DFT code and BoltzTraP2 26.3.1", "known_error": "In our tests on 28 metals, its plasma frequencies missed the measured ones by 13% in the median and were mostly too high, most of all in the magnets Fe and FeSn, at 1.7 and 2.6 times the measured."}, "notes": ["The sums over the Fermi surface are at 300 K, without spin–orbit coupling. The plasma frequency is Drude's, unscreened. All electrons are taken to have one mean free path λ, which isn't calculated. Correlations that make electrons heavier are left out.", "The remaining notes are on the crystal's structure and ground state.", "r²SCAN puts grey tin, the reference for Sn, about 0.1 eV per atom too far below white tin, the metal (against the real difference in Mehl et al., arXiv:2010.07168). So a metal's formation energy can be about 0.1 eV too high for each Sn atom, as our fit to measured intermetallics also finds, with a wide scatter. That changes its energy above the hull only where elemental Sn is a competing phase."], "caution": "Some of these results are doubtful; see the notes after them.", "structure": {"cell": {"a": 10.735, "c": 3.2}, "sites": [["In", "2c", "1/3", "2/3", 0], ["In", "3f", 0.5, 0, 0], ["In", "6m", 0.1695, 0.339, 0.5], ["Sn", "1a", 0, 0, 0]], "relaxed_in": "r²SCAN", "starting_structure": "a calculated one from the Alexandria database"}, "values": {"plasma_frequency_eV": 8.2, "rms_fermi_velocity_1e5_m_per_s": 12.5, "resistivity_times_mean_free_path_1e-16_ohm_m2": 9.56, "lowest_plasma_frequency_eV": 7.73, "highest_plasma_frequency_eV": 8.43, "resistivity_times_mean_free_path_along_best_axis_1e-16_ohm_m2": 9.32, "resistivity_times_mean_free_path_along_worst_axis_1e-16_ohm_m2": 10.1}, "ground_state": {"method": "r²SCAN", "program": "dft", "energy_above_hull_meV_per_atom": 53, "magnetic_order": "none"}, "notes_on_the_results": {"notes": ["The plasma frequency is 8.43 eV in the ab plane and 7.73 along c, with a root mean square of 8.20. On their own k-mesh, these sums have 0.44 states per eV and atom at the Fermi level.", "The resistivity times λ is 9.32 × 10⁻¹⁶ Ω m² in the ab plane and 10.1 along c, with a harmonic mean of 9.56.", "A check of the slopes at some points suggests that the interpolation makes the plasma frequency about 3% too low."]}, "run_times": {"this_property": ["r²SCAN single point with band energies (12 atoms, 192 k-points, bands at 40 k-points): 23 s on 4 vCPUs (AMD EPYC).", "r²SCAN single point with band energies, 25 runs (12 atoms, 192 k-points): from 7 s (bands at 77 k-points) to 89 s (bands at 1,725 k-points) on 16 vCPUs (AMD EPYC), summing to 19 min.", "BoltzTraP2, band interpolation and Boltzmann transport, 6 runs (12 atoms): from 18 s (9 bands, 40 irreducible k-points) to 90 s (11 bands, 2,624 irreducible k-points) on 4 vCPUs (AMD EPYC), summing to 3.4 min.", "BoltzTraP2, band interpolation and Boltzmann transport, 2 runs (12 atoms, 11 bands): 5.6 min (6,960 irreducible k-points) and 19 min (13,800 irreducible k-points) on 32 vCPUs.", "Together these used 19 vCPU-hours."]}}